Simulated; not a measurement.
{"series": "XPS lines: the O vacancy in a stack of amorphous SiO₂ on amorphous InGaZnO₄, by its depth at interface 2, amorphous InGaZnO₄ over amorphous SiO₂", "what_changes": "its depth. The atom with the hole differs too, as each member says", "about": "These values are gathered from the members' own records, and the series may have further members that aren't given here. A pair of members is compared in the methods that have both. The methods disagree on it if two put it in opposite orders, each by more than any stated margin, and it's otherwise too close to tell if one is within that margin. Signs are counted likewise. A percentage is null where the mean size is within the margin. Agreement between methods doesn't show that they're right.", "quantities": [{"quantity": "the change that the defect makes in an atom's O 1s binding energy, in eV, with the defect in charge +2", "methods_and_checks": ["XPS binding energies by ΔSCF in VASP 6.6.1, with plane waves to 420 eV and PAW potentials, in the screened hybrid HSE06, the meta-GGA r²SCAN and the GGA PBEsol, each self-consistent. A binding energy is the total energy with one core electron taken from one atom, less the ground state's, with the atoms held. The valence electrons relax about the hole. The hole is spherical and has no spin, and the other core electrons are frozen, so there are no multiplets, spin–orbit splittings, satellites or widths. The structures were relaxed beforehand in our DFT code's HSE06. The runs have the one k-point (¼, ¼, ¼). The electron leaves the cell, and the hole's periodic images are removed by this study's own solution of Komsa and Pasquarello's model, with the layers' calculated optical permittivities. That leaves a lone hole at its nearest interface, with the thick layer on each side going on for ever, and with any layer of under 8.5 Å between them as it is. No layer has free carriers. The defect has the lowest form that a search found near its site, from starts that were built by rule or proposed by learned potentials. It's named as it was built, and its bonds show what it became. Only a few of the added and near atoms have a hole. Most near ones were picked for a bond to an added atom or for the largest change of their potential in our DFT code, so they aren't typical. Each charge has the spin that a search for lower electronic states found in our DFT code, and keeps it with the hole. Of the charges that stayed at the defect, those given are up to three that HSE06 has lowest as the Fermi level crosses the upper half of the gap of amorphous InGaZnO₄, with the one at its top, and the neutral one of a bare O vacancy. None under −4 was tried, and those over +4 only for some impurities and added protons. The defect's own images are removed by that model too, with static permittivities, and its cell is lined up with the clean stack at the far atoms. Each binding energy is calculated as a difference from the same line in a gas, and put on an absolute scale by the measured O 1s at 539.9 eV in H₂O (as given in Huang, J. Chem. Theory Comput., 20, 7990, 2024). A shift uses no measured value. The valence edge of amorphous InGaZnO₄ is its bulk's, at the layer's middle in the clean stack, in each functional's own bands, and a crystal's includes spin–orbit coupling. Its distance from this cell's last filled level is our DFT code's, with r²SCAN's for PBEsol. A measurement from the Fermi level is higher by that level's height over the edge. Against measurements, this study's HSE06 values (r²SCAN's at metals) were off on average by 0.32 eV (28.4%) in 55 shifts of atoms at interfaces or defects (with the right sign in 50 of the 51 of 0.3 eV or more), 0.33 eV (12.1%) in 16 shifts between layers (with the right sign in 16 of the 16 of 0.3 eV or more) and 0.42 eV (42% of a typical shift of 1 eV) in 38 lines counted from another element's or from a metal's Fermi level. Our marks are 25% with nine right signs in ten for each of the first two groups, and 0.5 eV for the third. By those, the first misses. Without GeO₂'s values, whose miss led us to change Ge's PAW file, the first group was 0.29 eV (26.6%) off, and the first misses. 49 more measured values have no calculated one. A measured peak's assignment to a bonding is itself often inferred, and some were measured on another shell, as Ga's and Ge's 3d. Of the shifts in the first two groups, O's 12 were 0.50 eV (32.1%) off. As a test of the frozen core, HSE06's shifts between gas molecules were set against all-electron ΔSCF in PySCF: O 1s was, on average over 15 shifts, 0.02 eV (1%) off. Each value is one atom's, in one small model, and atoms of one bonding differ by a few tenths of an eV in a glass. The core is frozen but for the hole."], "members": [{"member": "a vacancy of O (built at O120), 3.0 Å into the amorphous SiO₂ from interface 2: O191, 4.7 Å from the defect's centre, with bonds to three Si", "note": "With the defect in charge +2, Si145 lies 1.3 Å from its own site in the clean stack; 5 bonds beyond the defect's own atoms have formed or broken, so the changes include a rearrangement of the stack.", "HSE06": 3.26, "r²SCAN": 3.21, "PBEsol": 3.07}, {"member": "a vacancy of O (built at O134), 2.2 Å into the amorphous InGaZnO₄ from interface 2: O227, 2.8 Å from the defect's centre, with bonds to one Ga, one In and one Zn", "note": "With the defect in charge +2, the defect has rebonded, and left the site at which it was built; 25 bonds beyond the defect's own atoms have formed or broken, so the changes include a rearrangement of the stack; the far atoms' levels scatter by up to 0.21 eV about the model of its charge (21% of a shift of 1 eV), so the correction and line-up that all its values share are less sure.", "HSE06": 0.0, "r²SCAN": -0.01, "PBEsol": -0.02}, {"member": "a vacancy of O (built at O134), 2.2 Å into the amorphous InGaZnO₄ from interface 2: O75, 2.4 Å from the defect's centre, with bonds to two In and one Ga", "note": "With the defect in charge +2, the defect has rebonded, and left the site at which it was built; 25 bonds beyond the defect's own atoms have formed or broken, so the changes include a rearrangement of the stack; the far atoms' levels scatter by up to 0.21 eV about the model of its charge (21% of a shift of 1 eV), so the correction and line-up that all its values share are less sure."}]}, {"quantity": "the change that the defect makes in an atom's O 1s binding energy, in eV, with the defect in charge 0", "methods_and_checks": ["XPS binding energies by ΔSCF in VASP 6.6.1, with plane waves to 420 eV and PAW potentials, in the screened hybrid HSE06, the meta-GGA r²SCAN and the GGA PBEsol, each self-consistent. A binding energy is the total energy with one core electron taken from one atom, less the ground state's, with the atoms held. The valence electrons relax about the hole. The hole is spherical and has no spin, and the other core electrons are frozen, so there are no multiplets, spin–orbit splittings, satellites or widths. The structures were relaxed beforehand in our DFT code's HSE06. The runs have the one k-point (¼, ¼, ¼). The electron leaves the cell, and the hole's periodic images are removed by this study's own solution of Komsa and Pasquarello's model, with the layers' calculated optical permittivities. That leaves a lone hole at its nearest interface, with the thick layer on each side going on for ever, and with any layer of under 8.5 Å between them as it is. No layer has free carriers. The defect has the lowest form that a search found near its site, from starts that were built by rule or proposed by learned potentials. It's named as it was built, and its bonds show what it became. Only a few of the added and near atoms have a hole. Most near ones were picked for a bond to an added atom or for the largest change of their potential in our DFT code, so they aren't typical. Each charge has the spin that a search for lower electronic states found in our DFT code, and keeps it with the hole. Of the charges that stayed at the defect, those given are up to three that HSE06 has lowest as the Fermi level crosses the upper half of the gap of amorphous InGaZnO₄, with the one at its top, and the neutral one of a bare O vacancy. None under −4 was tried, and those over +4 only for some impurities and added protons. The defect's own images are removed by that model too, with static permittivities, and its cell is lined up with the clean stack at the far atoms. Each binding energy is calculated as a difference from the same line in a gas, and put on an absolute scale by the measured O 1s at 539.9 eV in H₂O (as given in Huang, J. Chem. Theory Comput., 20, 7990, 2024). A shift uses no measured value. The valence edge of amorphous InGaZnO₄ is its bulk's, at the layer's middle in the clean stack, in each functional's own bands, and a crystal's includes spin–orbit coupling. Its distance from this cell's last filled level is our DFT code's, with r²SCAN's for PBEsol. A measurement from the Fermi level is higher by that level's height over the edge. Against measurements, this study's HSE06 values (r²SCAN's at metals) were off on average by 0.32 eV (28.4%) in 55 shifts of atoms at interfaces or defects (with the right sign in 50 of the 51 of 0.3 eV or more), 0.33 eV (12.1%) in 16 shifts between layers (with the right sign in 16 of the 16 of 0.3 eV or more) and 0.42 eV (42% of a typical shift of 1 eV) in 38 lines counted from another element's or from a metal's Fermi level. Our marks are 25% with nine right signs in ten for each of the first two groups, and 0.5 eV for the third. By those, the first misses. Without GeO₂'s values, whose miss led us to change Ge's PAW file, the first group was 0.29 eV (26.6%) off, and the first misses. 49 more measured values have no calculated one. A measured peak's assignment to a bonding is itself often inferred, and some were measured on another shell, as Ga's and Ge's 3d. Of the shifts in the first two groups, O's 12 were 0.50 eV (32.1%) off. As a test of the frozen core, HSE06's shifts between gas molecules were set against all-electron ΔSCF in PySCF: O 1s was, on average over 15 shifts, 0.02 eV (1%) off. Each value is one atom's, in one small model, and atoms of one bonding differ by a few tenths of an eV in a glass. The core is frozen but for the hole."], "members": [{"member": "a vacancy of O (built at O120), 3.0 Å into the amorphous SiO₂ from interface 2: O191, 4.9 Å from the defect's centre, with bonds to two Si", "HSE06": -0.04, "r²SCAN": -0.04, "PBEsol": -0.04}, {"member": "a vacancy of O (built at O134), 2.2 Å into the amorphous InGaZnO₄ from interface 2: O227, 2.8 Å from the defect's centre, with bonds to two Zn, one Ga and one In", "HSE06": -0.13, "r²SCAN": -0.12, "PBEsol": -0.1}, {"member": "a vacancy of O (built at O134), 2.2 Å into the amorphous InGaZnO₄ from interface 2: O75, 3.0 Å from the defect's centre, with bonds to two In and one Zn", "HSE06": 0.06, "r²SCAN": 0.05, "PBEsol": 0.05}], "agreement": {"margin": 0.1, "all methods": {"on_each_member's_sign": {"agree": 0, "disagree": 0, "too_close_to_tell": 3}, "on_each_pair's_order": {"agree": 1, "disagree": 0, "too_close_to_tell": 2}}, "r²SCAN against HSE06": {"on_each_member's_sign": {"agree": 1, "disagree": 0, "too_close_to_tell": 2}, "on_each_pair's_order": {"agree": 1, "disagree": 0, "too_close_to_tell": 2}, "mean_difference": 0.0, "mean_absolute_difference_as_percent_of_the_mean_size": null, "mean_absolute_difference_in_changes_between_members_as_percent_of_their_mean_size": 10.5}, "PBEsol against HSE06": {"on_each_member's_sign": {"agree": 0, "disagree": 0, "too_close_to_tell": 3}, "on_each_pair's_order": {"agree": 1, "disagree": 0, "too_close_to_tell": 2}, "mean_difference": 0.00667, "mean_absolute_difference_as_percent_of_the_mean_size": null, "mean_absolute_difference_in_changes_between_members_as_percent_of_their_mean_size": 21.1}}}]}